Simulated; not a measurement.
{"formula": "Ta3PoI7", "space_group": "P3m1", "property": "electric field gradients and quadrupole couplings", "method": {"name": "r²SCAN+rVV10", "program": "dft", "known_error": "In our tests on 74 crystals, 83 quadrupole couplings of various elements lay typically 10% from the measured ones, and within 25% four times in five, though small ones can be far off."}, "notes": ["The gradients are for atoms at rest. Vzz is the tensor's principal value of largest size. A coupling is the size of eQVzz/h, for the isotope's tabulated quadrupole moment Q (Stone, IAEA, INDC(NDS)-0833, 2021). A site's number counts its element's sites in the structure's order.", "Spin–orbit coupling is left out, which can move the gradients at and beside Ta, Po and I. In our tests it moved some heavy elements' by next to nothing, and Bi's in Bi₂Se₃ by over half.", "We haven't compared a gradient at Po with measurement, so the known error doesn't cover it.", "The remaining notes are on the crystal's structure and ground state.", "Nearly all the compounds of Po from which the hull is built are copies of like elements' compounds, so a missing competing phase is likelier than usual.", "Without spin–orbit coupling, the gap in r²SCAN+rVV10 of a compound of Pb, Bi or Po can be far wider than the real one, as it is in PbTe and Bi₂Te₃.", "With spin–orbit coupling a gap in r²SCAN+rVV10 is usually too narrow, so it needn't be nearer the real one than the gap without."], "caution": "Some of these results are doubtful; see the notes after them.", "values": {"sites": {"Ta": {"Vzz_1e21_V_per_m2": -17.1, "asymmetry": 0.13, "isotope": "181Ta", "quadrupole_coupling_size_MHz": 1307, "highest_NQR_line_MHz": 280}, "Po": {"Vzz_1e21_V_per_m2": 8.86, "asymmetry": 0.0}, "I1": {"Vzz_1e21_V_per_m2": -17.9, "asymmetry": 0.0, "Vzz_axis": "along c", "isotope": "127I", "quadrupole_coupling_size_MHz": 298, "highest_NQR_line_MHz": 89.3}, "I2": {"Vzz_1e21_V_per_m2": -30.8, "asymmetry": 0.97, "Vzz_axis": "at 88° to its shortest bond (to Ta)", "isotope": "127I", "quadrupole_coupling_size_MHz": 513, "highest_NQR_line_MHz": 136}, "I3": {"Vzz_1e21_V_per_m2": -19.3, "asymmetry": 0.75, "Vzz_axis": "at 88° to its shortest bond (to Ta)", "isotope": "127I", "quadrupole_coupling_size_MHz": 320, "highest_NQR_line_MHz": 88.3}}}, "structure": {"cell": {"a": 7.633, "c": 7.113}, "sites": [["Ta", "3d", 0.1303, 0.8697, 0], ["Po", "1a", 0, 0, 0.3099], ["I", "1b", "1/3", "2/3", 0.7927], ["I", "3d", 0.5012, 0.4988, 0.2142], ["I", "3d", 0.8306, 0.1694, 0.7406]], "relaxed_in": "r²SCAN+rVV10", "starting_structure": "a calculated one, made by putting other elements into a structure from the Materials Project or the Crystallography Open Database, with its cell estimated from like compounds, by learned potentials and a fit to DFT's volumes"}, "ground_state": {"method": "r²SCAN+rVV10", "program": "dft", "energy_above_hull_meV_per_atom": 3, "magnetic_order": "none"}, "notes_on_the_results": {"notes": ["By Löwdin's projections, I1's p orbital along the axis of Vzz holds 1.83 electrons, and the two across it 1.71 each on average; I2's p orbital along the axis of Vzz holds 1.87 electrons, and the two across it 1.69 each on average; I3's p orbital along the axis of Vzz holds 1.78 electrons, and the two across it 1.64 each on average. These counts move charge from anions to cations, so they compare only between sites with like neighbours, and to about 0.03 electron. In our tests an imbalance of under 0.2 electron followed the gradient poorly.", "Where the asymmetry is near 1, Vzz's sign and axis say little."]}, "run_times": {"this_property": ["r²SCAN+rVV10 single point with electric field gradients (11 atoms, 150 k-points): 27 s on 4 vCPUs (AMD EPYC).", "r²SCAN+rVV10 single point (11 atoms, 150 k-points): 35 s on 4 vCPUs (AMD EPYC).", "Together these used 4.1 vCPU-minutes."]}}